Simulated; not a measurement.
{"formula": "Ag4TeO5", "space_group": "I4/m", "property": "Seebeck coefficient against doping and temperature", "of": {"carriers": "holes"}, "method": {"name": "Boltzmann equation at a constant relaxation time, on r²SCAN's bands with spin–orbit coupling", "program": "The DFT code and BoltzTraP2 26.3.1", "known_error": "In our tests on six undoped semimetals at 300 K, it had the wrong sign in four, and missed the measured coefficients by 9 to 177 μV/K. In later tests with the DFT code on ScAs and WSi₂, whose bands overlap by over 1 eV, it had the right signs, and missed their small coefficients by up to 7 μV/K. In our tests on 18 doped crystals with gaps under 1 eV in r²SCAN, it missed 76 measured coefficients by 24 μV/K in the median, and nine in ten by under 100."}, "notes": ["BoltzTraP2 interpolated the bands from 136 k-points that symmetry leaves distinct, and misses further points near the edges by about 2 meV.", "The undoped values hang on the gap, and the coefficient above all on the assumption that electrons and holes have the same relaxation time.", "Each mass is that of one parabolic band with as many holes and the same conductivity or Seebeck coefficient. Those are of the holes alone, and count the undoped crystal's own among them.", "The values without an axis are for grains of all orientations side by side.", "While one sign of carrier conducts, the coefficient depends on how the relaxation time changes with energy, and not on its length. The second set of values has scattering in proportion to the density of states, which in doped crystals missed measurements by more, nearly always falling short, and sometimes had the wrong sign.", "Doping only moves the Fermi level in the static crystal's bands, which is crude at 10²¹ per cm³. Phonon drag and polarons are left out, and whether the crystal can be so doped or so heated isn't calculated.", "The remaining notes are on the crystal's structure and ground state.", "r²SCAN puts Cu's and Ag's filled d levels too high, so such a compound's gap is typically 0.8 to 1.5 eV too narrow, and can close."], "caution": "Some of these results are doubtful; see the notes after them.", "structure": {"cell": {"a": 8.395, "c": 3.901}, "sites": [["Ag", "8h", 0.142, 0.3822, 0], ["Te", "2a", 0, 0, 0], ["O", "2b", 0, 0, 0.5], ["O", "8h", 0.0848, 0.7866, 0]], "relaxed_in": "r²SCAN", "starting_structure": "a calculated one from the Alexandria database"}, "values": {"net_doping_per_cm3": [1e+18, 1e+19, 1e+20, 1e+21], "seebeck_coefficient_microvolt_per_K": {"300 K": [-155, 117, 257, 144], "600 K": [-120, -111, 44, 214], "900 K": [-110, -108, -78, 177]}, "seebeck_coefficient_with_scattering_by_density_of_states_microvolt_per_K": {"300 K": [-230, -257, 85, 16], "600 K": [-130, -136, -181, -69], "900 K": [-104, -105, -122, -179]}, "seebeck_coefficient_by_axis_microvolt_per_K": {"a": {"300 K": [-161, 127, 280, 186], "600 K": [-125, -113, 73, 242], "900 K": [-119, -116, -79, 195]}, "c": {"300 K": [-151, 111, 242, 108], "600 K": [-116, -109, 17, 179], "900 K": [-100, -98, -77, 152]}}, "conductivity_over_relaxation_time_1e18_per_ohm_m_s": {"300 K": [0.23, 0.18, 0.96, 7.0], "600 K": [2.1, 1.9, 1.5, 5.4], "900 K": [5.2, 5.1, 4.3, 5.2]}, "conductivity_over_relaxation_time_by_axis_1e18_per_ohm_m_s": {"a": {"300 K": [0.14, 0.11, 0.58, 4.8], "600 K": [1.5, 1.4, 1.1, 4.5], "900 K": [4.1, 4.1, 3.4, 4.5]}, "c": {"300 K": [0.41, 0.33, 1.7, 11], "600 K": [3.3, 3.0, 2.2, 7.2], "900 K": [7.3, 7.1, 6.0, 6.6]}}, "undoped_seebeck_coefficient_microvolt_per_K": {"300 K": -172, "600 K": -121, "900 K": -110}, "undoped_seebeck_coefficient_with_scattering_by_density_of_states_microvolt_per_K": {"300 K": -221, "600 K": -129, "900 K": -103}, "undoped_seebeck_coefficient_by_axis_microvolt_per_K": {"a": {"300 K": -179, "600 K": -126, "900 K": -119}, "c": {"300 K": -167, "600 K": -116, "900 K": -100}}, "undoped_conductivity_over_relaxation_time_1e18_per_ohm_m_s": {"300 K": 0.25, "600 K": 2.1, "900 K": 5.2}, "undoped_conductivity_over_relaxation_time_by_axis_1e18_per_ohm_m_s": {"a": {"300 K": 0.15, "600 K": 1.5, "900 K": 4.2}, "c": {"300 K": 0.45, "600 K": 3.3, "900 K": 7.3}}, "undoped_carriers_of_each_sign_per_cm3": {"300 K": 3.3e+18, "600 K": 3.6e+19, "900 K": 1.1e+20}, "fermi_level_below_the_valence_band_top_eV": {"300 K": [-0.09, -0.06, 0.0, 0.08], "600 K": [-0.15, -0.14, -0.09, 0.03], "900 K": [-0.21, -0.21, -0.18, -0.04]}, "conductivity_mass_in_electron_masses": {"300 K": [2.8, 2.8, 3.0, 4.0], "600 K": [4.7, 4.7, 4.8, 5.3], "900 K": [6.2, 6.2, 6.2, 6.6]}, "seebeck_mass_in_electron_masses": {"300 K": [3.3, 3.3, 3.5, 5.8], "600 K": [5.4, 5.4, 5.5, 5.9], "900 K": [5.7, 5.7, 5.7, 5.7]}, "highest_power_factor_over_relaxation_time_1e10_W_per_m_K2_s": {"300 K": 15, "600 K": 25, "900 K": 16}, "doping_at_that_power_factor_per_cm3": {"300 K": 1e+21, "600 K": 1e+21, "900 K": 1e+21}, "seebeck_coefficient_at_that_power_factor_microvolt_per_K": {"300 K": 144, "600 K": 214, "900 K": 177}, "gap_of_these_bands_eV": 0.11}, "ground_state": {"method": "r²SCAN", "program": "dft", "energy_above_hull_meV_per_atom": 18, "magnetic_order": "none"}, "notes_on_the_results": {"notes": ["The undoped crystal's own electrons and holes change the coefficient by 10 μV/K or more up to 10¹⁹ per cm³ at 300 K, up to 10²¹ at 600 K and up to 10²¹ at 900 K, and the second set's often at heavier doping and lower temperature too. Those values, of which some even have their sign reversed, hang on the gap, and on giving electrons and holes the same relaxation time. r²SCAN usually makes a gap too narrow. HSE06 gives these bands a gap of 0.86 eV.", "The bands have a gap of 0.11 eV, against a gap of 0.12 eV without spin–orbit coupling. A narrow gap or an overlap can change much with the method, and these results with it.", "Within 0.3 eV of their top, the valence bands have maxima at the zone-boundary point k = (1, 0, 0) (one valley), at the zone-boundary point k = (0.5, 0.5, 0) (2 valleys, 0.24 eV lower) and at the zone-boundary point k = (0.5, 0.5, 0) (2 valleys, 0.29 eV lower). Here k is in the reciprocal axes of the conventional cell. Valleys with a barrier of under 15 meV between them count as one.", "The highest power factor is sought among the dopings of 10¹⁷ to 10²¹ per cm³ that give the coefficient the carriers' own sign, and leave the Fermi level within 0.5 eV of the gap. At 300, 600 and 900 K it is still rising at one of those limits.", "The remaining notes are on the crystal's structure and ground state.", "Another structure of this formula, one from the Materials Project in space group C2/c, lies 8 meV per atom below the crystal."]}, "run_times": {"this_property": ["r²SCAN+SOC single point with band energies, 3 runs (10 atoms, 160 k-points): from 9 s (bands at 19 k-points) to 18 s (bands at 107 k-points) on 16 vCPUs (AMD EPYC), summing to 38 s.", "BoltzTraP2, band interpolation and Boltzmann transport (10 atoms, 8 bands, 136 irreducible k-points): 7 s on 4 vCPUs (AMD EPYC).", "BoltzTraP2, band interpolation and search for valleys (10 atoms, 8 bands, 136 irreducible k-points): 5 s on 4 vCPUs (AMD EPYC).", "Together these used 11 vCPU-minutes."]}}